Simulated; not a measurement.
{"formula": "Sr7Zr(BO3)6", "space_group": "R-3", "property": "Seebeck coefficient against doping and temperature", "of": {"carriers": "electrons"}, "method": {"name": "Boltzmann equation at a constant relaxation time, on r²SCAN's bands with spin–orbit coupling", "program": "The DFT code and BoltzTraP2 26.3.1", "known_error": "In our only tests with gaps over 1 eV in r²SCAN, on three oxides and TiCoSb, whose gaps reach 2.2 eV, it fell short of all 14 measured coefficients, typically by a third."}, "notes": ["BoltzTraP2 interpolated the bands from 48 k-points that symmetry leaves distinct, and misses further points near the edges by about 2 meV.", "Each mass is that of one parabolic band with as many electrons and the same conductivity or Seebeck coefficient.", "The values without an axis are for grains of all orientations side by side.", "While one sign of carrier conducts, the coefficient depends on how the relaxation time changes with energy, and not on its length. The second set of values has scattering in proportion to the density of states, which in doped crystals missed measurements by more, nearly always falling short, and sometimes had the wrong sign.", "The highest power factor is sought among the dopings of 10¹⁷ to 10²¹ per cm³ that give the coefficient the carriers' own sign, and leave the Fermi level within 0.5 eV of the gap.", "Doping only moves the Fermi level in the static crystal's bands, which is crude at 10²¹ per cm³. Phonon drag and polarons are left out, and whether the crystal can be so doped or so heated isn't calculated.", "The remaining notes are on the crystal's structure and ground state.", "The gap in r²SCAN is typically 20 to 30% too narrow, by our tests."], "values": {"net_doping_per_cm3": [1e+18, 1e+19, 1e+20, 1e+21], "seebeck_coefficient_microvolt_per_K": {"300 K": [-554, -357, -173, -31], "600 K": [-658, -460, -265, -83], "900 K": [-712, -514, -316, -122]}, "seebeck_coefficient_with_scattering_by_density_of_states_microvolt_per_K": {"300 K": [-482, -286, -102, 50], "600 K": [-596, -397, -201, -14], "900 K": [-658, -460, -262, -65]}, "seebeck_coefficient_by_axis_microvolt_per_K": {"a": {"300 K": [-555, -358, -174, -33], "600 K": [-660, -461, -266, -84], "900 K": [-712, -514, -316, -122]}, "c": {"300 K": [-551, -354, -169, -22], "600 K": [-655, -457, -262, -81], "900 K": [-711, -513, -315, -123]}}, "conductivity_over_relaxation_time_1e18_per_ohm_m_s": {"300 K": [0.012, 0.11, 0.98, 3.9], "600 K": [0.0045, 0.045, 0.42, 2.4], "900 K": [0.0023, 0.023, 0.22, 1.5]}, "conductivity_over_relaxation_time_by_axis_1e18_per_ohm_m_s": {"a": {"300 K": [0.013, 0.13, 1.1, 4.4], "600 K": [0.0051, 0.05, 0.47, 2.7], "900 K": [0.0025, 0.025, 0.24, 1.7]}, "c": {"300 K": [0.0091, 0.089, 0.76, 2.8], "600 K": [0.0035, 0.034, 0.32, 1.8], "900 K": [0.0017, 0.017, 0.16, 1.1]}}, "fermi_level_above_the_conduction_band_bottom_eV": {"300 K": [-0.11, -0.05, 0.02, 0.12], "600 K": [-0.3, -0.18, -0.06, 0.08], "900 K": [-0.53, -0.35, -0.17, 0.02]}, "conductivity_mass_in_electron_masses": {"300 K": [2.4, 2.5, 2.9, 7.3], "600 K": [6.2, 6.3, 6.7, 12], "900 K": [12, 12, 13, 18]}, "seebeck_mass_in_electron_masses": {"300 K": [1.6, 1.6, 1.6, 1.0], "600 K": [1.8, 1.8, 1.8, 1.4], "900 K": [1.8, 1.8, 1.8, 1.5]}, "highest_power_factor_over_relaxation_time_1e10_W_per_m_K2_s": {"300 K": 2.9, "600 K": 3.4, "900 K": 3.0}, "doping_at_that_power_factor_per_cm3": {"300 K": 1e+20, "600 K": 2e+20, "900 K": 4e+20}, "seebeck_coefficient_at_that_power_factor_microvolt_per_K": {"300 K": -170, "600 K": -192, "900 K": -199}, "gap_of_these_bands_eV": 4.68}, "structure": {"cell": {"a": 12.511, "c": 9.448}, "sites": [["Sr", "3a", 0, 0, 0], ["Sr", "18f", 0.0415, 0.4618, 0.3177], ["Zr", "3b", 0, 0, 0.5], ["B", "18f", 0.055, 0.1997, 0.2426], ["O", "18f", 0.0093, 0.7441, 0.7973], ["O", "18f", 0.0423, 0.1575, 0.3837], ["O", "18f", 0.0501, 0.8678, 0.1564]], "relaxed_in": "r²SCAN", "starting_structure": "a calculated one from the Materials Cloud three-dimensional crystals database, as copied in the data set Massive Atomic Diversity"}, "ground_state": {"method": "r²SCAN", "program": "dft", "energy_above_hull_meV_per_atom": 0, "magnetic_order": "none"}, "notes_on_the_results": {"notes": ["The bands have a gap of 4.68 eV, against a gap of 4.68 eV without spin–orbit coupling.", "Within 0.3 eV of their bottom, the conduction bands have minima at Γ (one valley), at Γ (one valley, 0.20 eV higher) and at Γ (one valley, 0.24 eV higher)."]}, "run_times": {"this_property": ["r²SCAN+SOC single point with band energies, 2 runs (32 atoms, 3×3×3 k-mesh): 24 s (bands at 19 k-points) and 58 s (bands at 65 k-points) on 16 vCPUs (AMD EPYC).", "BoltzTraP2, band interpolation and Boltzmann transport (32 atoms, 21 bands, 48 irreducible k-points): 5 s on 4 vCPUs (AMD EPYC).", "BoltzTraP2, band interpolation and search for valleys (32 atoms, 21 bands, 48 irreducible k-points): 2 s on 4 vCPUs (AMD EPYC).", "Together these used 22 vCPU-minutes."]}}